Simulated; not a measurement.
{"subject": "A step of wet etching: the Mo–O bond of MoO₂(OH)–OMoO₂OH, attacked in water by oxalic acid, with 3 further water molecules", "context": "The cluster is a free molecule that stands for one site of MoO₃, as on the metal in an oxidising bath, with no lattice to hold it. A metal starts with at most four neighbours here, fewer than it has in many solids, and so may react far more easily than its film. Its levels include its uptake of water, which is taken to be fast, so they aren't like for like with a nonmetal's. It can take up only the case's own few waters, which it shares with any second metal, so it may still have too few. The etchant is met in oxalic acid. Clusters and etchants are crossed systematically, so this needn't be a workable etch, and one step's rate isn't a film's etch rate.", "cluster_smiles": "[O]=[Mo](=[O])([OH])[O:2][Mo:1](=[O])(=[O])[OH]", "etchant_smiles": "[OH:3]C(=O)C(O)=O", "numbered_atoms": "1 is the centre, 2 leaves it, and 3 or an atom like it attacks. Protons on N, O, S and halogens are free to move, so the names are of the starting forms.", "total_charge": 0, "method": {"search": "A learned potential (OrbMol-v2), with a correction for the solvent that we fitted to DFT, searched at random for the complexes, intermediates and saddles, with protons passing directly or by way of the other molecules. It kept only paths on which the named etchant breaks the named bond, though a water may bind the centre too, and which leave the cluster's other bonds whole. So an attack by another of the molecules, on another bond or on a capping group may be faster. It also left out structures with a further bridge to a metal, which can be much lower. Most of that search ran on a quicker network that we taught to copy the potential, which then refined the lowest. A second search tried more of the waters on each metal, and other ways of sharing them and their protons, at the minima and saddles of the likelier paths, and a third did so again at those that then seemed to decide the barrier. DFT converged those that seemed clearly lower, and ωB97M-V chose among them. B3LYP-D4 binds each of a metal's ligands about 10 kJ/mol more weakly than ωB97M-V. That, and its liking for H₃O⁺, were then allowed for in choosing those forms, the paths and the side wells. All structures are closed shells, so no path by way of radicals, or of the solid's own electrons and holes, was searched.", "structures_and_vibrations": "B3LYP-D4 in PySCF, in a C-PCM continuum of water with SMD's radii (but at least 2 Å for metals), then converged the lowest candidates, followed each saddle downhill to both its ends by relaxations in short steps, and gave the vibrations, by differences of its forces. Its basis is def2-SVP on H to F, and def2-TZVP on heavier atoms without the main groups' f functions, with diffuse functions on N, chalcogens and halogens. Every structure, vibration and energy here is from DFT or beyond. ", "energies": "Final energies are single points by PySCF, in the def2-TZVPD basis with density fitting, in SMD's continuum of water at 25 °C, with SMD18's radii for Br and I and at least 2 Å for each metal. Elements past Kr have def2's scalar-relativistic core potentials, and there is no other relativity, no spin–orbit coupling and no counterpoise correction. The second continuum is C-PCM, with 1.2 times the van der Waals radii (1.32 Å for H, and at least 2.4 Å for metals) and no surface tensions. The values in a vacuum are on the same structures. There most ions with two or more negative charges don't bind their last electrons, which only the basis holds in. CCSD(T) is a composite estimate of its basis limit in a vacuum, with ωB97M-V's solvation energy added: Hartree–Fock in quadruple zeta, MP2's correlation extrapolated from triple and quadruple zeta (both by PySCF), and Psi4's DLPNO-CCSD(T) less its local MP2 in triple zeta, with its normal cut-offs, but for a tight one on pairs and looser ones on triples. The bases are jun-cc-pV(n+d)Z for H, B to F and Al to Cl, cc-pwCVnZ for the d block, and aug-cc-pwCVnZ less its highest diffuse shell for the heavier p block, with core potentials from Cu on. The d block's outer cores and the heavier p block's d shells are correlated, and other cores are frozen. On 14 small reactions of ours, the local approximation was 0.014 eV (0.6% of their mean size) from canonical CCSD(T) on average, and at most 0.04 eV (3%), and bound every complex a little too weakly.", "charges_and_bond_orders": "Charges, Wiberg's bond orders (both in intrinsic atomic orbitals) and frontier levels are ωB97M-V's in SMD. Atoms are numbered by their lines in that point's own structure, and angles are in degrees.", "free_energies": "A free energy adds to each method's energy the zero-point and thermal terms of a rigid rotor and harmonic oscillator, with Grimme's free-rotor entropy for soft modes, at 1 mol/L. Each state is the lowest arrangement that was found for it, with no symmetry number or entropy of conformers, so values are for one bond. Changes of conformer and of hydrogen bonds, the moves of protons away from an intermediate's centre or within the reactants' and products' complexes, and a metal's uptake of water are all taken to be fast.", "barriers_and_rates": "The barrier is the largest rise in free energy along the path, from the separate reactants, their complex, or any intermediate that is reached before that rise's top. B3LYP-D4, with estimated thermal terms, judges which minima off the path are so reached. But where such a minimum seemed deep enough to raise the barrier, and its way in lay within about 30 kJ/mol of that top, ωB97M-V at 25 °C settles it for all methods. Every method's barrier is along the path that is lowest by ωB97M-V, which needn't be its own lowest. Rates are Eyring's, with no tunnelling or recrossing. The continuum is that of pure water at 25 °C at every temperature, which is a rough stand-in for a hot or concentrated bath, and its own entropy is counted in the energy. Bringing molecules together costs a gas's entropy here, so a barrier from the separate reactants probably grows too fast with temperature, by roughly 15 kJ/mol in 100 K, and these rates give no reliable activation energy."}, "known_errors": "These calculations missed their check against measurements, in every method. On 31 measured rates of molecules in water, ωB97M-V's barriers are 13 kJ/mol (17%) off on average, which is over a hundredfold in rate. It orders 49 of 53 clearly different pairs of molecules' rates rightly, but its differences are about as far off as the measured ones are large. Against 19 etch rates of Si, Ge and their compounds, each taken as one site's barrier, it's 27 kJ/mol (30%) off, and orders only 16 of 21 clear pairs rightly, so it doesn't predict selectivities. Its 22 activation energies are 30 kJ/mol (51%) too low on average. No molecule tested an oxidation, fluoride's attack on Si, or any bond of Si or Ge but Si–O, and nothing tested HfO₂, ZrO₂, a low-k film or any III–V compound but AlN. For metals, ωB97M-V's barriers are 15 kJ/mol (29%) too low on average for eight exchanges on dissolved Al and Ga. Against nine etch rates of metals' oxides they are 44 (54%) too low, and order only 8 of 14 clear pairs rightly. In our own tests, three new searches in place of the one, with an earlier and less thorough way of following them up, moved 102 barriers by 4 kJ/mol (6%) on average, 13 of them by over 10, and by at most 26. Converging and vibrating the structures again in a triple-zeta basis on every atom moved 21 smaller cases' barriers by 1.2 kJ/mol (1.4%) on average, and by at most 4. The forces leave out the grid's response. Adding it, on a finer grid, moved 34 structures' free energies by 0.3 kJ/mol on average (0.4% of a typical barrier), and by at most 3.", "separate_reactants": {"about": "The zero of every level is the cluster alone at 1 mol/L, and the etchant together with its waters at 1 mol/L, each in the continuum. Its metal has taken up no more water there, so the other levels include any that it then binds.", "cluster": {"centre": "Mo6", "centre's_charge": 1.97, "centre's_neighbours": [{"atoms": "Mo6–O5", "group": "O(Mo), which leaves", "length_ang": 1.88, "bond_order": 0.76, "charge": -0.8, "hydrogen_bonds_accepted": 0}, {"atoms": "Mo6–O7", "group": "O", "length_ang": 1.697, "bond_order": 1.72, "charge": -0.62, "hydrogen_bonds_accepted": 0, "angle_from_the_leaving_atom": 110}, {"atoms": "Mo6–O8", "group": "O", "length_ang": 1.695, "bond_order": 1.73, "charge": -0.61, "hydrogen_bonds_accepted": 0, "angle_from_the_leaving_atom": 108}, {"atoms": "Mo6–O9", "group": "OH", "length_ang": 1.867, "bond_order": 0.87, "charge": -0.77, "hydrogen_bonds_accepted": 0, "angle_from_the_leaving_atom": 111}], "highest_filled_eV": -11.493, "lowest_empty_eV": -0.696, "imaginary_modes_counted_as_real_per_cm": ["28i"]}, "etchant_with_its_waters": {"molecules": "C₂H₂O₄ + 3 H₂O", "highest_filled_eV": -10.812, "imaginary_modes_counted_as_real_per_cm": ["71i"]}}, "mechanism": "binding first: the metal takes a new group, beside its waters or in place of one, and the bond breaks afterwards", "lowest_path_found": [{"point": "the reactants' complex", "molecules": "Mo₂H₆O₉ + C₂H₂O₄ + H₂O", "free_energy_at_25_C_kJ_per_mol": {"ωB97M-V": 11.5, "PBE0-D3(BJ)": 19.5, "r²SCAN-D4": 6.3, "LC-ωPBE-D3(BJ)": 12.3, "ωB97M-V in C-PCM": 3.0}, "energy_without_thermal_terms_by_ωB97M-V_kJ_per_mol": -66.2, "centre": "Mo6", "centre's_charge": 1.93, "centre's_neighbours": [{"atoms": "Mo6–O5", "group": "O(Mo), which leaves", "length_ang": 1.831, "bond_order": 0.91, "charge": -0.8, "hydrogen_bonds_accepted": 0}, {"atoms": "Mo6–O7", "group": "O", "length_ang": 1.708, "bond_order": 1.66, "charge": -0.67, "hydrogen_bonds_accepted": 0, "angle_from_the_leaving_atom": 110}, {"atoms": "Mo6–O8", "group": "O", "length_ang": 1.707, "bond_order": 1.66, "charge": -0.67, "hydrogen_bonds_accepted": 0, "angle_from_the_leaving_atom": 108}, {"atoms": "Mo6–O9", "group": "OH", "length_ang": 1.87, "bond_order": 0.86, "charge": -0.79, "hydrogen_bonds_accepted": 0, "angle_from_the_leaving_atom": 110}]}, {"point": "saddle 1", "what": "Between the two ends of its descents, Mo6–O10 forms.", "unstable_mode_per_cm": "78i", "that_mode_mostly_changes": ["Mo6–O10"], "free_energy_at_25_C_kJ_per_mol": {"ωB97M-V": 25.9, "PBE0-D3(BJ)": 38.4, "r²SCAN-D4": 21.6, "LC-ωPBE-D3(BJ)": 25.9, "ωB97M-V in C-PCM": 13.0}, "energy_without_thermal_terms_by_ωB97M-V_kJ_per_mol": -59.2, "centre": "Mo6", "centre's_charge": 1.91, "centre's_neighbours": [{"atoms": "Mo6–O5", "group": "O(Mo), which leaves", "length_ang": 1.902, "bond_order": 0.7, "charge": -0.76, "hydrogen_bonds_accepted": 0}, {"atoms": "Mo6–O7", "group": "O", "length_ang": 1.692, "bond_order": 1.77, "charge": -0.58, "hydrogen_bonds_accepted": 0, "angle_from_the_leaving_atom": 105}, {"atoms": "Mo6–O8", "group": "O", "length_ang": 1.699, "bond_order": 1.76, "charge": -0.58, "hydrogen_bonds_accepted": 0, "angle_from_the_leaving_atom": 100}, {"atoms": "Mo6–O9", "group": "OH", "length_ang": 1.938, "bond_order": 0.69, "charge": -0.79, "hydrogen_bonds_accepted": 1, "angle_from_the_leaving_atom": 138}, {"atoms": "Mo6–O10", "group": "O(C)", "length_ang": 3.179, "bond_order": 0, "charge": -0.63, "hydrogen_bonds_accepted": 1, "angle_from_the_leaving_atom": 74}, {"atoms": "Mo6–O16", "group": "OH₂", "length_ang": 2.359, "bond_order": 0.19, "charge": -0.73, "hydrogen_bonds_accepted": 0, "angle_from_the_leaving_atom": 77}], "other_imaginary_modes_counted_as_real_per_cm": ["7i"]}, {"point": "intermediate 1", "what": "an intermediate with the bond whole, and a new group other than water on the metal", "molecules": "Mo₂C₂H₆O₁₂ + 2 H₂O", "free_energy_at_25_C_kJ_per_mol": {"ωB97M-V": -14.0, "PBE0-D3(BJ)": -5.2, "r²SCAN-D4": -18.1, "LC-ωPBE-D3(BJ)": -13.3, "ωB97M-V in C-PCM": -36.9}, "energy_without_thermal_terms_by_ωB97M-V_kJ_per_mol": -88.7, "centre": "Mo6", "centre's_charge": 1.87, "centre's_neighbours": [{"atoms": "Mo6–O5", "group": "O(Mo), which leaves", "length_ang": 1.906, "bond_order": 0.74, "charge": -0.79, "hydrogen_bonds_accepted": 0}, {"atoms": "Mo6–O7", "group": "OH₂", "length_ang": 2.12, "bond_order": 0.39, "charge": -0.7, "hydrogen_bonds_accepted": 0, "angle_from_the_leaving_atom": 155}, {"atoms": "Mo6–O8", "group": "O", "length_ang": 1.696, "bond_order": 1.79, "charge": -0.56, "hydrogen_bonds_accepted": 0, "angle_from_the_leaving_atom": 103}, {"atoms": "Mo6–O9", "group": "O", "length_ang": 1.695, "bond_order": 1.8, "charge": -0.55, "hydrogen_bonds_accepted": 0, "angle_from_the_leaving_atom": 102}, {"atoms": "Mo6–O12", "group": "O(C)", "length_ang": 2.235, "bond_order": 0.25, "charge": -0.65, "hydrogen_bonds_accepted": 0, "angle_from_the_leaving_atom": 79}, {"atoms": "Mo6–O16", "group": "OH₂", "length_ang": 2.325, "bond_order": 0.2, "charge": -0.74, "hydrogen_bonds_accepted": 0, "angle_from_the_leaving_atom": 81}]}, {"point": "held point 1", "what": "No clearly lower saddle was found for this part, in which Mo6–O14 forms. So B3LYP-D4 held that bond at a series of lengths, and relaxed each structure from its neighbour, starting from an arrangement that the learned potential had searched for. This is that scan's highest point.", "scan's_lengths_ang": [2.31, 2.46, 2.61, 2.77, 2.93, 3.09, 3.25, 3.41, 3.58], "scan's_B3LYP-D4_energies_above_a_minimum_with_the_bond_whole_kJ_per_mol": [31.5, 29.9, 32.6, 37.4, 42.3, 46.3, 49.8, 52.8, 54.2], "free_energy_at_25_C_kJ_per_mol": {"ωB97M-V": 19.8, "PBE0-D3(BJ)": 33.7, "r²SCAN-D4": 16.2, "LC-ωPBE-D3(BJ)": 23.4, "ωB97M-V in C-PCM": -2.2}, "energy_without_thermal_terms_by_ωB97M-V_kJ_per_mol": -65.6, "centre": "Mo6", "centre's_charge": 1.91, "centre's_neighbours": [{"atoms": "Mo6–O5", "group": "O(Mo), which leaves", "length_ang": 1.821, "bond_order": 0.99, "charge": -0.77, "hydrogen_bonds_accepted": 0}, {"atoms": "Mo6–O7", "group": "O", "length_ang": 1.696, "bond_order": 1.75, "charge": -0.59, "hydrogen_bonds_accepted": 0, "angle_from_the_leaving_atom": 110}, {"atoms": "Mo6–O8", "group": "O", "length_ang": 1.716, "bond_order": 1.66, "charge": -0.62, "hydrogen_bonds_accepted": 1, "angle_from_the_leaving_atom": 101}, {"atoms": "Mo6–O9", "group": "OH₂", "length_ang": 2.274, "bond_order": 0.23, "charge": -0.75, "hydrogen_bonds_accepted": 0, "angle_from_the_leaving_atom": 81}, {"atoms": "Mo6–O10", "group": "O(C)", "length_ang": 2.018, "bond_order": 0.47, "charge": -0.62, "hydrogen_bonds_accepted": 0, "angle_from_the_leaving_atom": 132}, {"atoms": "Mo6–O14", "group": "O(C)", "length_ang": 3.579, "bond_order": 0, "charge": -0.53, "hydrogen_bonds_accepted": 1, "angle_from_the_leaving_atom": 95}]}, {"point": "intermediate 2", "what": "an intermediate with the bond whole, and a new group other than water on the metal", "molecules": "Mo₂C₂H₈O₁₃ + H₂O", "free_energy_at_25_C_kJ_per_mol": {"ωB97M-V": -29.0, "PBE0-D3(BJ)": -10.4, "r²SCAN-D4": -32.1, "LC-ωPBE-D3(BJ)": -26.4, "ωB97M-V in C-PCM": -45.3}, "energy_without_thermal_terms_by_ωB97M-V_kJ_per_mol": -121.9, "centre": "Mo6", "centre's_charge": 1.87, "centre's_neighbours": [{"atoms": "Mo6–O5", "group": "O(Mo), which leaves", "length_ang": 1.911, "bond_order": 0.7, "charge": -0.75, "hydrogen_bonds_accepted": 0}, {"atoms": "Mo6–O7", "group": "O", "length_ang": 1.698, "bond_order": 1.78, "charge": -0.57, "hydrogen_bonds_accepted": 0, "angle_from_the_leaving_atom": 101}, {"atoms": "Mo6–O8", "group": "O", "length_ang": 1.704, "bond_order": 1.74, "charge": -0.59, "hydrogen_bonds_accepted": 0, "angle_from_the_leaving_atom": 103}, {"atoms": "Mo6–O9", "group": "OH₂", "length_ang": 2.384, "bond_order": 0.17, "charge": -0.76, "hydrogen_bonds_accepted": 0, "angle_from_the_leaving_atom": 81}, {"atoms": "Mo6–O10", "group": "O(C)", "length_ang": 2.06, "bond_order": 0.47, "charge": -0.62, "hydrogen_bonds_accepted": 0, "angle_from_the_leaving_atom": 152}, {"atoms": "Mo6–O14", "group": "O(C)", "length_ang": 2.183, "bond_order": 0.29, "charge": -0.63, "hydrogen_bonds_accepted": 1, "angle_from_the_leaving_atom": 83}]}, {"point": "saddle 2", "what": "Between the two ends of its descents, Mo6–O5 breaks.", "unstable_mode_per_cm": "46i", "that_mode_mostly_changes": ["O5–Mo6"], "free_energy_at_25_C_kJ_per_mol": {"ωB97M-V": 2.9, "PBE0-D3(BJ)": 20.0, "r²SCAN-D4": 2.3, "LC-ωPBE-D3(BJ)": 6.5, "ωB97M-V in C-PCM": -13.1}, "energy_without_thermal_terms_by_ωB97M-V_kJ_per_mol": -85.6, "centre": "Mo6", "centre's_charge": 1.9, "centre's_neighbours": [{"atoms": "Mo6–O5", "group": "O(Mo), which leaves", "length_ang": 3.169, "bond_order": 0.03, "charge": -0.58, "hydrogen_bonds_accepted": 0}, {"atoms": "Mo6–O7", "group": "O", "length_ang": 1.692, "bond_order": 1.78, "charge": -0.57, "hydrogen_bonds_accepted": 0, "angle_from_the_leaving_atom": 174}, {"atoms": "Mo6–O8", "group": "O", "length_ang": 1.697, "bond_order": 1.77, "charge": -0.57, "hydrogen_bonds_accepted": 0, "angle_from_the_leaving_atom": 75}, {"atoms": "Mo6–O9", "group": "OH", "length_ang": 1.931, "bond_order": 0.7, "charge": -0.77, "hydrogen_bonds_accepted": 1, "angle_from_the_leaving_atom": 81}, {"atoms": "Mo6–O10", "group": "O(C)", "length_ang": 2.131, "bond_order": 0.36, "charge": -0.64, "hydrogen_bonds_accepted": 1, "angle_from_the_leaving_atom": 64}, {"atoms": "Mo6–O14", "group": "O(C)", "length_ang": 2.043, "bond_order": 0.49, "charge": -0.62, "hydrogen_bonds_accepted": 0, "angle_from_the_leaving_atom": 76}]}, {"point": "the products' complex", "molecules": "MoC₂H₄O₈ + MoH₂O₄ + 2 H₂O", "free_energy_at_25_C_kJ_per_mol": {"ωB97M-V": -9.0, "PBE0-D3(BJ)": -2.3, "r²SCAN-D4": -14.1, "LC-ωPBE-D3(BJ)": -9.8, "ωB97M-V in C-PCM": -26.2}, "energy_without_thermal_terms_by_ωB97M-V_kJ_per_mol": -87.4, "centre": "Mo6", "centre's_charge": 1.88, "centre's_neighbours": [{"atoms": "Mo6–O5", "group": "OH(Mo), which leaves", "length_ang": 5.141, "bond_order": 0, "charge": -0.76, "hydrogen_bonds_accepted": 0}, {"atoms": "Mo6–O7", "group": "O", "length_ang": 1.694, "bond_order": 1.82, "charge": -0.53, "hydrogen_bonds_accepted": 0}, {"atoms": "Mo6–O8", "group": "O", "length_ang": 1.696, "bond_order": 1.82, "charge": -0.54, "hydrogen_bonds_accepted": 0}, {"atoms": "Mo6–O9", "group": "OH₂", "length_ang": 2.038, "bond_order": 0.47, "charge": -0.69, "hydrogen_bonds_accepted": 0}, {"atoms": "Mo6–O10", "group": "O(C)", "length_ang": 2.023, "bond_order": 0.53, "charge": -0.6, "hydrogen_bonds_accepted": 0}, {"atoms": "Mo6–O14", "group": "O(C)", "length_ang": 2.189, "bond_order": 0.29, "charge": -0.64, "hydrogen_bonds_accepted": 0}, {"atoms": "Mo6–O16", "group": "OH₂", "length_ang": 2.287, "bond_order": 0.22, "charge": -0.76, "hydrogen_bonds_accepted": 0}]}], "barrier": {"at_25_C_kJ_per_mol": {"ωB97M-V": 33.8, "PBE0-D3(BJ)": 38.9, "r²SCAN-D4": 34.4, "LC-ωPBE-D3(BJ)": 36.8, "ωB97M-V in C-PCM": 34.7}, "range_over_the_methods_kJ_per_mol": 5.1, "that_range_as_percent_of_ωB97M-V's_barrier": 15, "by_ωB97M-V_it_runs": "from intermediate 1 to held point 1", "its_parts_by_ωB97M-V_kJ_per_mol": {"energy_in_a_vacuum": -17.1, "the_continuum": 40.1, "zero_point_energy": 4.0, "thermal_enthalpy": -3.6, "minus_T_times_entropy": 10.3}, "the_same_rise_by_the_structures'_B3LYP-D4_kJ_per_mol": 40.2}, "rates": [{"celsius": 25, "barrier_by_ωB97M-V_kJ_per_mol": 33.8, "log10_of_the_rate_per_second_with_1_mol_per_L_of_etchant": {"ωB97M-V": 6.9, "PBE0-D3(BJ)": 6.0, "r²SCAN-D4": 6.8, "LC-ωPBE-D3(BJ)": 6.4, "ωB97M-V in C-PCM": 6.7}}, {"celsius": 80, "barrier_by_ωB97M-V_kJ_per_mol": 38.6, "log10_of_the_rate_per_second_with_1_mol_per_L_of_etchant": {"ωB97M-V": 7.2, "PBE0-D3(BJ)": 5.3, "r²SCAN-D4": 7.6, "LC-ωPBE-D3(BJ)": 7.2, "ωB97M-V in C-PCM": 7.5}}], "ways_into_side_wells": [{"from": "intermediate 2", "to": "an intermediate with the bond whole, and a new group other than water on the metal", "point": "saddle 3", "what": "Between the two ends of its descents, H22 moves from O18 to O14.", "unstable_mode_per_cm": "421i", "that_mode_mostly_changes": ["O18–H22", "O14–H22"], "free_energy_at_25_C_kJ_per_mol": {"ωB97M-V": 13.6, "PBE0-D3(BJ)": 10.0, "r²SCAN-D4": -3.7, "LC-ωPBE-D3(BJ)": 5.3, "ωB97M-V in C-PCM": 20.7}, "energy_without_thermal_terms_by_ωB97M-V_kJ_per_mol": -53.8, "centre": "Mo6", "centre's_charge": 1.88, "centre's_neighbours": [{"atoms": "Mo6–O5", "group": "O(Mo), which leaves", "length_ang": 1.995, "bond_order": 0.53, "charge": -0.78, "hydrogen_bonds_accepted": 0}, {"atoms": "Mo6–O7", "group": "O", "length_ang": 1.701, "bond_order": 1.76, "charge": -0.58, "hydrogen_bonds_accepted": 0, "angle_from_the_leaving_atom": 96}, {"atoms": "Mo6–O8", "group": "O", "length_ang": 1.712, "bond_order": 1.67, "charge": -0.62, "hydrogen_bonds_accepted": 1, "angle_from_the_leaving_atom": 94}, {"atoms": "Mo6–O9", "group": "OH", "length_ang": 1.915, "bond_order": 0.79, "charge": -0.8, "hydrogen_bonds_accepted": 0, "angle_from_the_leaving_atom": 156}, {"atoms": "Mo6–O10", "group": "O(C)", "length_ang": 2.227, "bond_order": 0.26, "charge": -0.64, "hydrogen_bonds_accepted": 1, "angle_from_the_leaving_atom": 80}, {"atoms": "Mo6–O14", "group": "OH(C)", "length_ang": 2.368, "bond_order": 0.17, "charge": -0.58, "hydrogen_bonds_accepted": 0, "angle_from_the_leaving_atom": 78}], "other_changing_bonds": [{"atoms": "O14–H22", "length_ang": 1.166, "bond_order": 0.45}, {"atoms": "O18–H22", "length_ang": 1.253, "bond_order": 0.37}]}], "net_reaction": {"about": "That bond's reaction with the neutral reagent, between separate molecules in the continuum with no explicit water, each at 1 mol/L but for water, which is pure. Against eight measured equilibria, ωB97M-V's net reactions are 28 kJ/mol (109%) too favourable for the four in which HF replaces a borate's OH, and 6 (47%) off on average for the rest.", "smiles": "O=C(O)C(=O)O + [O]=[Mo](=[O])([OH])[O][Mo](=[O])(=[O])[OH] >> O=C(O)C(=O)[O][Mo](=[O])(=[O])[OH] + [O]=[Mo](=[O])([OH])[OH]", "free_energy_at_25_C_kJ_per_mol": {"ωB97M-V": 28.1, "PBE0-D3(BJ)": 31.4, "r²SCAN-D4": 30.1, "LC-ωPBE-D3(BJ)": 31.0, "CCSD(T)": 34.2, "ωB97M-V in C-PCM": 30.1}, "energy_without_thermal_terms_by_ωB97M-V_kJ_per_mol": 31.2}, "other_saddles_or_held_points": {"about": "These are the structures' own B3LYP-D4 energies, with no thermal terms, above the reactants' complex. None is on the paths above.", "list": [{"between": ["intermediate 1", "an intermediate with the bond whole, and a new group other than water on the metal"], "is_a_saddle": false, "energy_kJ_per_mol": -0.7, "changing_bonds_ang": ["Mo–O 3.58"]}, {"between": ["intermediate 2", "an intermediate with the bond whole, and a new group other than water on the metal"], "is_a_saddle": true, "energy_kJ_per_mol": 11.0, "changing_bonds_ang": ["O–H 1.11", "O–H 1.34"]}, {"between": ["the reactants' complex", "an intermediate with the bond whole, and a new group other than water on the metal"], "is_a_saddle": true, "energy_kJ_per_mol": 13.0, "changing_bonds_ang": ["Mo–O 3.00", "Mo–O 2.71"]}, {"between": ["an intermediate with the bond whole, and a new group other than water on the metal", "a side reaction's product"], "is_a_saddle": true, "energy_kJ_per_mol": 18.3, "changing_bonds_ang": ["Mo–O 3.71", "Mo–O 1.88", "Mo–O 2.30", "O–H 0.98", "O–H 1.06", "O–H 1.46", "O–H 0.97"]}]}, "starts_in_the_search": 6678, "doubts": ["Some of these results are doubtful; see the notes after them."], "series": ["MO₂(OH)–OMO₂OH, in which what changes is the element M", "MoO₂(OH)–OMoO₂OH with each etchant"], "structures_ang": {"the separate cluster": ["O 0.013 0.832 -2.370", "Mo 0.244 -0.690 -1.662", "O 1.974 -1.318 -1.981", "O -0.847 -1.778 -2.377", "O -0.124 -0.597 0.179", "Mo -0.273 0.577 1.640", "O 0.750 1.913 1.423", "O 0.221 -0.248 3.037", "O -2.016 1.222 1.820", "H 2.702 -0.685 -2.125", "H -2.645 0.774 2.417"], "the reactants' complex": ["O 0.085 -1.876 -2.331", "Mo 1.437 -1.729 -1.288", "O 2.769 -1.521 -2.318", "O 1.777 -3.552 -0.810", "O 1.137 0.129 -0.756", "Mo 1.707 1.799 -0.268", "O 3.340 2.024 -0.717", "O 0.739 2.951 -1.074", "O 1.569 2.020 1.584", "O -2.460 1.059 -0.342", "C -1.840 1.176 0.787", "O -1.240 0.306 1.399", "C -1.857 2.606 1.373", "O -0.978 2.989 2.119", "O -2.895 3.315 0.991", "O 2.862 -1.448 0.580", "O -2.458 -1.243 -1.397", "O -0.012 -1.962 0.543", "H 1.153 -4.019 -0.230", "H 0.689 2.322 1.923", "H -3.062 -1.240 -2.157", "H -2.870 4.208 1.392", "H 2.533 -0.854 1.274", "H -1.577 -1.491 -1.760", "H 3.067 -2.285 1.028", "H -2.421 0.097 -0.748", "H -0.502 -1.142 0.793", "H -0.694 -2.639 0.408"], "saddle 1": ["O -0.407 3.159 1.671", "Mo -0.450 1.484 1.966", "O -0.055 1.310 3.610", "O -1.672 1.279 0.089", "O 1.054 0.863 1.085", "Mo 2.407 0.081 0.001", "O 3.683 1.192 0.008", "O 2.890 -1.195 1.013", "O 2.535 -0.906 -1.663", "O -0.089 -1.882 -0.142", "C -0.525 -1.626 -1.292", "O -1.174 -0.616 -1.654", "C -0.203 -2.679 -2.371", "O 1.073 -2.854 -2.656", "O -1.081 -3.333 -2.905", "O 1.165 1.341 -1.560", "O -1.162 -0.650 1.875", "O -2.551 1.662 2.631", "H -1.676 2.084 -0.454", "H 2.578 -0.350 -2.461", "H -0.749 -1.145 1.095", "H 1.664 -2.181 -2.195", "H -2.822 1.012 3.303", "H 0.373 0.854 -1.860", "H 0.820 2.162 -1.169", "H -0.946 -1.156 2.675", "H -3.190 1.580 1.900", "H -1.491 0.510 -0.541"], "intermediate 1": ["O -1.023 4.731 0.224", "Mo -1.013 3.039 0.028", "O -0.564 2.295 1.667", "O -2.577 2.549 -0.435", "O 0.203 2.640 -1.344", "Mo 0.753 1.026 -2.197", "O 1.408 -0.988 -2.270", "O 2.048 1.529 -3.169", "O -0.524 0.730 -3.272", "O -0.284 -2.032 -0.597", "C -0.667 -0.974 -0.075", "O -0.411 0.202 -0.475", "C -1.523 -1.053 1.216", "O -1.592 -0.117 2.003", "O -2.119 -2.198 1.367", "O 2.262 1.050 -0.428", "O 3.844 -1.055 -1.197", "O -3.572 -2.409 3.486", "H -0.903 1.359 1.812", "H -4.478 -2.099 3.325", "H 0.809 -1.571 -1.704", "H 2.346 -1.133 -1.955", "H 4.073 -1.803 -0.621", "H 1.850 0.922 0.442", "H 2.965 0.364 -0.509", "H 4.620 -0.912 -1.762", "H -3.248 -1.858 4.218", "H -2.686 -2.233 2.222"], "held point 1": ["O 2.553 -0.731 2.136", "Mo 2.223 -1.391 0.593", "O 3.745 -1.708 -0.093", "O 1.760 -3.198 1.028", "O 1.878 0.347 -0.308", "Mo 0.682 1.358 -1.237", "O 1.485 2.656 -1.976", "O 0.296 0.296 -2.527", "O 0.644 2.498 0.731", "O -1.265 1.787 -0.921", "C -2.411 1.416 -1.388", "O -3.268 2.162 -1.832", "C -2.739 -0.106 -1.321", "O -2.030 -0.933 -0.790", "O -3.881 -0.424 -1.893", "O -0.038 -1.153 1.098", "O 1.185 -2.105 -1.381", "O 0.366 0.908 2.845", "H 0.917 -3.302 1.500", "H 0.000 3.222 0.780", "H 0.503 -2.779 -1.234", "H 0.039 1.201 3.709", "H -0.683 -1.010 0.371", "H -0.161 -0.414 1.735", "H 0.514 1.951 1.557", "H 0.766 -1.416 -1.939", "H 1.232 0.483 2.997", "H -4.313 0.385 -2.241"], "intermediate 2": ["O 3.489 -1.492 0.238", "Mo 2.031 -1.103 -0.541", "O 2.383 -1.237 -2.197", "O 1.553 -3.244 -0.409", "O 1.886 0.729 -0.286", "Mo 1.010 2.382 0.102", "O 1.838 2.857 1.507", "O 1.585 3.415 -1.125", "O -0.473 1.566 -1.577", "O -0.687 3.510 0.412", "C -1.789 3.000 0.880", "O -2.832 3.608 1.043", "C -1.647 1.493 1.230", "O -0.435 1.084 1.099", "O -2.608 0.813 1.573", "O 0.861 -1.191 1.400", "O -0.155 -1.160 -1.199", "O -2.028 -1.756 0.531", "H 0.631 -3.512 -0.573", "H -0.449 0.581 -1.575", "H -0.321 -1.656 -2.017", "H 1.833 -3.693 0.408", "H 0.314 -1.982 1.543", "H 0.238 -0.416 1.441", "H -0.203 1.837 -2.468", "H -0.890 -1.407 -0.547", "H -2.838 -2.105 0.130", "H -2.298 -0.922 0.977"], "saddle 2": ["O -0.389 -2.256 1.206", "Mo 0.333 -1.774 -0.757", "O -1.339 -0.234 -0.391", "O 1.096 -3.275 -0.981", "O 1.487 -0.758 -0.031", "Mo 1.128 0.922 2.632", "O 0.992 1.956 3.964", "O 2.196 -0.332 3.036", "O -0.494 -0.125 2.699", "O 0.154 1.709 0.907", "C 0.842 2.378 0.035", "O 0.428 2.827 -1.023", "C 2.318 2.556 0.473", "O 2.561 1.946 1.597", "O 3.124 3.190 -0.180", "O -1.669 -2.889 -1.085", "O -1.050 1.173 -2.704", "O 0.207 -1.181 -2.523", "H -1.226 -2.750 1.227", "H -1.341 0.340 2.581", "H -1.565 0.246 -1.220", "H -0.163 -0.277 -2.729", "H -1.650 -3.534 -1.812", "H -0.592 1.900 -2.229", "H -2.446 -2.327 -1.243", "H -1.494 1.565 -3.470", "H -0.972 0.468 0.193", "H -0.480 -1.465 1.827"], "the products' complex": ["O -3.111 -2.683 1.578", "Mo -1.623 -1.882 1.481", "O -1.180 -1.791 -0.168", "O -1.837 -0.120 2.161", "O -0.428 -2.902 2.455", "Mo 1.278 1.468 0.352", "O 1.600 2.331 1.773", "O 1.511 2.562 -0.922", "O -0.748 1.612 0.525", "O 3.063 0.535 0.175", "C 3.302 -0.646 0.683", "O 4.366 -1.227 0.632", "C 2.048 -1.247 1.374", "O 1.040 -0.459 1.361", "O 2.077 -2.380 1.860", "O 0.689 -0.046 -1.257", "O -0.416 1.056 -3.485", "O -2.237 1.627 -1.512", "H -2.626 0.110 2.684", "H -1.346 1.591 -0.330", "H 0.036 -0.714 -0.949", "H 0.563 -2.786 2.280", "H -2.881 0.902 -1.460", "H -0.647 0.474 -4.227", "H 0.334 0.335 -2.098", "H 0.037 1.818 -3.882", "H -1.677 1.426 -2.300", "H -1.187 1.036 1.219"], "saddle 3": ["O -2.814 -1.938 -0.510", "Mo -1.492 -1.415 0.433", "O -1.970 -0.060 1.353", "O -0.870 -2.755 1.632", "O -0.147 -0.937 -0.675", "Mo 1.511 0.072 -1.134", "O 2.550 -1.275 -1.115", "O 1.047 0.319 -2.763", "O 2.877 1.395 -0.908", "O 0.288 1.715 -0.261", "C 0.268 2.020 0.995", "O -0.289 2.991 1.486", "C 0.996 0.997 1.910", "O 1.583 0.042 1.232", "O 0.965 1.083 3.122", "O -1.765 0.124 -3.128", "O -1.901 2.061 -1.584", "O 1.709 -2.119 2.295", "H -1.057 -3.692 1.443", "H 2.604 2.327 -0.943", "H -1.035 2.004 -1.048", "H 1.708 -0.971 1.795", "H -2.063 -0.672 -2.654", "H -0.789 0.036 -3.183", "H -1.904 1.218 -2.247", "H -2.637 1.957 -0.953", "H 1.836 -2.062 3.258", "H 0.790 -2.465 2.152"]}, "notes_on_the_results": {"doubts": ["The highest point of the climb is held point 1, and no saddle, so the barrier is only a rough one."]}, "run_times": ["search by a learned potential (OrbMol-v2) plus a model of solvation (28 atoms): 768 s on 32 vCPUs (Intel Xeon).", "convergence of saddles, with the descents to their ends, by B3LYP-D4 in C-PCM water, in PySCF, 20 runs (28 atoms): 819 to 2,650 s each on 16 vCPUs (AMD EPYC, Intel Xeon).", "relaxation of the lowest candidates by B3LYP-D4 in C-PCM water, in PySCF, 16 runs (28 atoms): 161 to 1,177 s each on 16 vCPUs (AMD EPYC, Intel Xeon).", "search by a learned potential (OrbMol-v2) plus a model of solvation, 8 runs (11 to 28 atoms): 103 to 1,907 s each on 16 vCPUs (AMD EPYC, Intel Xeon).", "vibrations by B3LYP-D4 in C-PCM water, in PySCF, 15 runs (28 atoms): 1,154 to 2,246 s each on 32 vCPUs (AMD EPYC, Intel Xeon).", "def2-TZVPD single points in PySCF, in four functionals in SMD water, and in ωB97M-V also in C-PCM and a vacuum, 25 runs (28 atoms): 1,514 to 2,767 s each on 8 vCPUs (AMD EPYC, Intel Xeon).", "relaxed scan of a bond by B3LYP-D4 in C-PCM water, in PySCF, 2 runs (28 atoms): 1,293 to 1,837 s each on 16 vCPUs (AMD EPYC).", "relaxation of the lowest candidates by B3LYP-D4 in C-PCM water, in PySCF (11 atoms): 548 s on 8 vCPUs (Intel Xeon).", "vibrations by B3LYP-D4 in C-PCM water, in PySCF, 4 runs (11 to 17 atoms): 123 to 169 s each on 16 vCPUs (AMD EPYC).", "relaxation of the lowest candidates by B3LYP-D4 in C-PCM water, in PySCF, 6 runs (7 to 17 atoms): 100 to 498 s each on 4 vCPUs (AMD EPYC).", "def2-TZVPD single points in PySCF, in four functionals in SMD water, and in ωB97M-V also in C-PCM and a vacuum, 6 runs (7 to 17 atoms): 79 to 608 s each on 4 vCPUs (AMD EPYC, Intel Xeon).", "search by a learned potential (OrbMol-v2) plus a model of solvation, 2 runs (7 to 8 atoms): 61 to 157 s each on 4 vCPUs (AMD EPYC).", "vibrations by B3LYP-D4 in C-PCM water, in PySCF, 2 runs (7 to 8 atoms): 68 to 72 s each on 4 vCPUs (AMD EPYC)."]}